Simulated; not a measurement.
{"formula": "Sr3Cu2RuO9", "space_group": "P-3m1", "property": "altermagnetism and spin splitting", "method": {"name": "r²SCAN+U (U = 3 eV on Cu)", "program": "dft", "known_error": "Its classing of a given order agreed with a second analysis for all 137 antiferromagnets in our tests, so it is as sure as the calculated order and structure."}, "notes": ["These values belong to the calculated collinear order, which may well not be the real one, and another order would have others.", "In the calculated order, spins are opposed in all of the Cu–Cu pairs at 3.82 Å and in none of the Cu–Ru pairs at 3.92 Å. The real crystal's pattern can be another.", "The remaining notes are on the crystal's structure and ground state.", "r²SCAN+U can choose the wrong magnetic order, or give one to a crystal that really has none."], "caution": "The crystal's structure or ground state is in some doubt; see the notes after the results.", "structure": {"cell": {"a": 5.475, "c": 6.767}, "sites": [["Sr", "1a", 0, 0, 0], ["Sr", "2d", "1/3", "2/3", 0.3201], ["Cu", "2d", "1/3", "2/3", 0.8413], ["Ru", "1b", 0, 0, 0.5], ["O", "3e", 0.5, 0, 0], ["O", "6i", 0.1644, 0.8356, 0.6617]], "relaxed_in": "r²SCAN+U (U = 3 eV on Cu)", "starting_structure": "a calculated one from the Alexandria database"}, "values": {"is_altermagnet": false, "largest_spin_moment_within_a_sphere_μB": 1.05}, "ground_state": {"method": "r²SCAN+U", "program": "dft", "energy_above_hull_meV_per_atom": 63, "magnetic_order": "antiferromagnetic", "kind_of_order_is_decided_in_this_method": false}, "notes_on_the_results": {"notes": ["It isn't an altermagnet, since a translation takes one spin's atoms to the other's, which makes the two spins' bands the same at every k-point. None of the orders that were searched is one.", "The remaining notes are on the crystal's structure and ground state.", "The magnetic order is undecided, since the lowest states are too close to rank with confidence.", "The crystal comes out as a metal with its U, which suits insulators: a U favours moments, and an order of charges or orbitals that would open a gap can be missed.", "The ground state leaves out spin–orbit coupling, which is strong on Ru, and can change or remove the moments, and with them the order and any gap."]}}